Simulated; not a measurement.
{"stack_from_the_bottom_up": "Mo(110) | about 7.5 F atoms per nm² | W(110)", "subject": "The electrical resistance and the adhesion of a join that holds foreign atoms, such as an etch, a precursor or the air leaves, as at the floor of a via in a chip's wiring.", "series": ["Mo(110) | about 7.5 F atoms per nm² | another conductor (what changes is that conductor, and with it the match of the lattices)", "W(110) | about 7.5 F atoms per nm² | another conductor (what changes is that conductor, and with it the match of the lattices)", "About 7.5 foreign atoms per nm² between Mo(110) and W(110) (what changes is their element)"], "method": {"structure": "Plane-wave PAW r²SCAN in our DFT code, at 0 K, with a smooth cutoff centred on 570 eV and no spin–orbit coupling. The slab has 82 atoms and 56 Å², with vacuum beyond it and a dipole correction. Its crystals share one plane lattice, at which each bulk was relaxed along the normal. Each lead's outer planes keep that bulk's spacing, and the upper ones move as one block. The rest was relaxed with 14 k-points in the plane and 0.2 eV of Gaussian smearing, without spin.", "search": "The learned potentials PET-MAD-XS and PET-MAD proposed forms, in 1,125 relaxations and short anneals. Those varied each crystal's translation and twin, the foreign atoms' places, and the number of each lead's atoms at its face (by whole formula units), which come from or go to its bulk. 4 of 4 independent searches ended within 0.01 J/m² of PET-MAD's lowest. r²SCAN relaxed 13 forms, and the lowest that kept both leads' crystals whole is given, whose start PET-MAD had put 0.07 J/m² over its own. The faces, their orientation and the repeat were chosen, and the foreign atoms were kept at the join and from forming a gas's molecules, so their loss wasn't tried.", "resistance": "Landauer transmission at zero bias between two semi-infinite perfect crystals, from plane-wave PAW DFT in our DFT code, in r²SCAN, PBEsol, LAK (the meta-GGA of Lebeda, Aschebrock and Kümmel) and PBEsol+SOC (with spin–orbit coupling), all on one structure. The junction's potential comes from a slab of 162 atoms, with about 15 Å or more of each crystal, k-points that span 38 Å or more, a Gaussian smearing of 0.1 eV and no search for lower electronic states. Each crystal's potential comes from a bulk run of its own. The plane waves fade out smoothly around 570 eV in r²SCAN, 510 eV in PBEsol, 570 eV in LAK and 510 eV in PBEsol+SOC. The conductance per area, G, is averaged over the electrons' energies at 300 K, with the atoms at rest, and is summed over 100 inequivalent k-points in r²SCAN, on a fixed mesh of 14×14. With G₁ and G₂ the perfect crystals' ballistic conductances, the specific resistance is 1/G − (1/G₁ + 1/G₂)/2, a formula that takes the arriving electrons' directions to be randomised. 1 fΩ m² is 10⁻¹⁵ Ω m².", "adhesion": "The work of separation is the least that was found for a cut at the join, with the foreign atoms free to take any place on either face, so a fast crack may need more. The leads' atoms only relax after each such move, though that can rebuild a face. None comes from or goes to the bulk on parting, so the faces keep any vacancies of the join. The potentials relaxed 695 partings, and r²SCAN their best 6. Those came from two independent searches, whose works agreed within 0.01 J/m². They tried other places for the foreign atoms only in cuts that ran among them or within about a plane of the nearest, though then from any depth, and only relaxed the other cuts. Each half keeps the stack's plane lattice, and was shaken and relaxed by r²SCAN, with no other search for reconstructions. The energies are single points with 32 k-points and 0.15 eV of smearing, extrapolated to none, each with a search for lower electronic states, which tries other magnetic orders in r²SCAN only. PBEsol and RPBE use r²SCAN's structures, scaled evenly to their own mean volume of the two leads."}, "checks_and_errors": {"resistance": "This method missed its lab check. On sharp joins of 27 pairs of elemental metals, the main method differed from the resistances measured in cold, mostly sputtered multilayers by a factor of 1.8 on average, with 16 too high, and several off by over threefold. A magnet counted by a quarter of the sum of its two spins' resistances. Without the 4 pairs that mix most in those samples the mean factor was 1.6. Where two pairs' measurements differ by over 75%, it ordered them rightly 83% of the time. Through a layer of h-BN it was many orders of magnitude under the one measurement, whose transferred sheet may not have been in clean contact. We found no usable measurement for a conducting liner, a residue or a compound's join. As a second code, SIESTA with TBtrans repeated 88 of our smaller junctions in PBEsol, on the same structures and by the same formula. Of those, 53 had a liner or residue, and 81 were drawn at random. It gave no result on 2 more. It hadn't finished 2 more. Our DFT code's whole resistance differed from SIESTA's by a median 1.9%, and by at most 17%.", "adhesion": "Works of adhesion missed our lab check, on 12 similar pairs, nearly all with Cu. Clean cells at 0 K differed from the measurements, most of which were made hot, by 99% of their size on average (10 too high).", "our_tests_of_these_stacks": "In 12 stacks, longer leads with refined k-points moved the resistance by under 4%, but by 9% through graphene. In eight, denser k-points moved the work by under 1%. The structure is far less sure. Nearly tied forms have differed twofold in resistance. In ten such joins a repeat of 1.6 to 2 times the area, with nearly the same amount, changed the resistance by a median 11% and by up to 33%. It changed the work by a median 11% and by up to 43%, except that the weakest join's doubled. Those changes include any misses of the searches. In 12 drawn at random, a search of twice the effort from another seed ended over 0.01 J/m² lower twice and higher twice, by up to 0.09 J/m² (about 4% of a typical work). ", "limits": "A join with foreign atoms is in the lowest form that was found with the conductors' faces free to rearrange, and not as a process would leave it. Leads of one conductor are aligned or twinned, so their clean join has no ordinary grain boundary and little or no resistance, whereas two conductors' has its own. The repeat is too small for wide islands. Semilocal functionals can make an oxide or a halide conduct too well."}, "layers_in_r²SCAN": {"lower Mo": {"crystal": "bcc", "surface_cells": 8, "principal_strains_in_the_plane_percent": [0.3, 0.3], "strain_along_the_normal_percent": -0.3}, "F": {"atoms": {"F": 4}, "atoms_per_nm2": 7.1, "range_of_their_heights_A": 1.61}, "upper W": {"crystal": "bcc", "surface_cells": 8, "principal_strains_in_the_plane_percent": [-0.3, -0.3], "strain_along_the_normal_percent": 0.2, "least_angle_between_its_closest_rows_and_those_of_the_crystal_below_deg": 0}, "atoms_added_to_the_lower_and_the_upper_lead's_perfect_face": [-2, 0]}, "resistance": {"by_method": {"r²SCAN": {"specific_resistance_fOhm_m2": 1.28, "conductance_per_fOhm_m2": 0.4296, "perfect_crystal's_ballistic_conductance_per_fOhm_m2": {"lower Mo": 1.15, "upper W": 0.807}, "percent_of_channels_reflected": {"lower Mo": 62.8, "upper W": 46.8}, "percent_that_must_reflect_for_want_of_a_channel_at_the_same_wavevector_of_this_cell": {"lower Mo": 30.0, "upper W": 1.0}, "change_in_the_resistance_on_every_other_k_point_percent": 1.8}, "PBEsol": {"specific_resistance_fOhm_m2": 1.14, "conductance_per_fOhm_m2": 0.4699, "perfect_crystal's_ballistic_conductance_per_fOhm_m2": {"lower Mo": 1.19, "upper W": 0.888}, "percent_of_channels_reflected": {"lower Mo": 60.5, "upper W": 47.1}, "percent_that_must_reflect_for_want_of_a_channel_at_the_same_wavevector_of_this_cell": {"lower Mo": 27.0, "upper W": 2.0}, "change_in_the_resistance_on_every_other_k_point_percent": -1.0}, "LAK": {"specific_resistance_fOhm_m2": 1.47, "conductance_per_fOhm_m2": 0.3802, "perfect_crystal's_ballistic_conductance_per_fOhm_m2": {"lower Mo": 1.11, "upper W": 0.7}, "percent_of_channels_reflected": {"lower Mo": 65.9, "upper W": 45.7}, "percent_that_must_reflect_for_want_of_a_channel_at_the_same_wavevector_of_this_cell": {"lower Mo": 38.0, "upper W": 1.0}, "change_in_the_resistance_on_every_other_k_point_percent": -0.2}, "PBEsol+SOC": {"specific_resistance_fOhm_m2": 1.29, "conductance_per_fOhm_m2": 0.4198, "perfect_crystal's_ballistic_conductance_per_fOhm_m2": {"lower Mo": 1.17, "upper W": 0.752}, "percent_of_channels_reflected": {"lower Mo": 64.2, "upper W": 44.2}, "percent_that_must_reflect_for_want_of_a_channel_at_the_same_wavevector_of_this_cell": {"lower Mo": 36.0, "upper W": 0.0}, "change_in_the_resistance_on_every_other_k_point_percent": -0.5}}, "range_across_methods_as_percent_of_their_mean": 24.9, "what_it_adds_to_a_via_of_10_by_10_nm_in_r²SCAN_ohm": 12.8}, "adhesion": {"the weakest cut": {"work_of_separation_J_m2": {"r²SCAN": 2.34, "PBEsol": 2.48, "RPBE": 1.52}, "F_atoms_on_each_half": {"lower": 0, "upper": 4}, "outer_layers_of_each_relaxed_half_ending_at_its_face": {"lower": "8 Mo / 8 Mo", "upper": "8 W / 6 Mo / 4 F"}, "work_functions_of_the_parted_faces_in_r²SCAN_eV": {"lower half": 4.62, "upper half": 5.13}}}, "other_low_forms": [{"r²SCAN_energy_over_the_given_form_J_m2": 0.017, "r²SCAN_specific_resistance_fOhm_m2": 1.23}, {"r²SCAN_energy_over_the_given_form_J_m2": 0.035, "atoms_added_to_the_lower_and_the_upper_lead's_perfect_face": [-1, 0], "r²SCAN_specific_resistance_fOhm_m2": 1.12}], "with_copper_for_comparison": {"Cu(111) | about 7.5 F atoms per nm² | Cu(111)": {"specific_resistance_fOhm_m2": {"r²SCAN": 1.11, "PBEsol": 1.05, "LAK": 1.14}, "work_of_separation_J_m2": {"r²SCAN": 1.47, "PBEsol": 1.47, "RPBE": 0.62}, "notes": ["On parting, 1 Cu of the leads moved by over 1 Å (up to 2.7), and the work includes whatever that rebuilding gains."]}}, "bonds_and_charges_in_r²SCAN": {"F": {"its_atoms": {"F": {"atoms": 4, "mean_bader_charge_e": -0.74}}, "their_neighbours": {"F-F": {"shortest_A": 2.23}, "F-Mo": {"shortest_A": 2.05, "within_2.42_A": {"for_each_atom": 2.5, "mean_A": 2.13}}, "F-W": {"shortest_A": 2.06, "within_2.42_A": {"for_each_atom": 0.5, "mean_A": 2.07}}}, "the_leads'_atoms_within_its_range_of_heights": {"Mo": {"atoms": 6, "mean_bader_charge_e": 0.23}}, "the_leads'_atoms_that_it_touches_beyond_that_range": {"Mo": {"atoms": 4, "mean_bader_charge_e": 0.24}, "W": {"atoms": 2, "mean_bader_charge_e": 0.2}}}, "the leads' deeper relaxed planes": {"lower Mo": {"Mo": {"atoms": 12, "mean_bader_charge_e": 0.03}}, "upper W": {"W": {"atoms": 16, "mean_bader_charge_e": 0.01}}}, "net_bader_charge_e_per_nm2": {"F": -5.2}}, "notes": ["From the bottom up, the repeat's layers of atoms around the F are 8 Mo / 8 Mo / 2 F / 6 Mo + 2 F / 8 W / 8 W, with 2.2, 1.3, 1.2, 2.2 and 2.2 Å between their mean heights. The plane there that the fewest bonds between the leads' atoms cross has 67% as many as in the lower crystal, counting a bond as fading from 2.82 to 3.15 Å."], "structure": {"about": "The relaxed slab. Its first 16 atoms and its next 16 are perfect crystal, which the lower and the upper lead continue.", "cell_A": [[7.7401, 0.0, 0.0], [2.58, 7.2975, 0.0], [0.0, 0.0, 34.0]], "atoms_A": [["Mo", 5.16, 3.649, 8.722], ["Mo", 5.16, 6.385, 8.722], ["Mo", 2.58, 1.824, 8.722], ["Mo", 2.58, 4.561, 8.722], ["Mo", 0.0, 0.0, 8.722], ["Mo", 7.74, 2.737, 8.722], ["Mo", 7.74, 5.473, 8.722], ["Mo", 5.16, 0.912, 8.722], ["Mo", 6.45, 4.561, 6.5], ["Mo", 3.87, 0.0, 6.5], ["Mo", 3.87, 2.737, 6.5], ["Mo", 3.87, 5.473, 6.5], ["Mo", 1.29, 0.912, 6.5], ["Mo", 1.29, 3.649, 6.5], ["Mo", 9.03, 6.385, 6.5], ["Mo", 6.45, 1.824, 6.5], ["W", 3.811, 2.752, 24.539], ["W", 3.811, 0.016, 24.539], ["W", 6.391, 4.576, 24.539], ["W", 6.391, 1.84, 24.539], ["W", 8.971, 6.401, 24.539], ["W", 8.971, 3.664, 24.539], ["W", 1.231, 0.928, 24.539], ["W", 3.811, 5.489, 24.539], ["W", 5.101, 3.664, 26.785], ["W", 5.101, 0.928, 26.785], ["W", 7.681, 5.489, 26.785], ["W", 7.681, 2.752, 26.785], ["W", 7.681, 0.016, 26.785], ["W", 2.521, 4.576, 26.785], ["W", 2.521, 1.84, 26.785], ["W", 5.101, 6.401, 26.785], ["Mo", 3.773, 2.667, 15.5], ["Mo", 3.943, 5.561, 15.542], ["Mo", 1.248, 0.925, 15.542], ["Mo", 6.283, 4.543, 15.626], ["Mo", 3.874, 0.145, 15.497], ["Mo", 6.375, 1.811, 15.55], ["Mo", 2.582, 1.806, 13.2], ["Mo", 2.709, 4.516, 13.021], ["Mo", 0.042, 0.122, 13.194], ["Mo", 7.763, 2.617, 13.15], ["Mo", 7.621, 5.509, 13.083], ["Mo", 5.13, 0.965, 13.205], ["Mo", 5.116, 3.651, 13.222], ["Mo", 5.19, 6.394, 13.234], ["Mo", 3.892, 2.701, 10.91], ["Mo", 3.861, 5.467, 10.973], ["Mo", 1.291, 0.908, 10.947], ["Mo", 1.301, 3.646, 10.949], ["Mo", 9.005, 6.392, 10.947], ["Mo", 6.443, 1.825, 10.953], ["Mo", 6.453, 4.571, 10.972], ["Mo", 3.85, 0.024, 10.926], ["W", 7.677, 0.019, 17.779], ["W", 2.52, 4.562, 17.845], ["W", 2.504, 1.805, 17.797], ["W", 5.098, 6.402, 17.782], ["W", 5.098, 3.659, 17.789], ["W", 5.122, 0.965, 17.802], ["W", 7.69, 5.491, 17.884], ["W", 7.693, 2.744, 17.787], ["W", 1.23, 0.916, 20.037], ["W", 3.814, 5.481, 20.051], ["W", 3.803, 2.745, 20.05], ["W", 3.816, 0.017, 20.052], ["W", 6.385, 4.577, 20.061], ["W", 6.396, 1.846, 20.039], ["W", 8.974, 6.403, 20.047], ["W", 8.974, 3.658, 20.046], ["W", 2.522, 1.842, 22.288], ["W", 5.102, 6.402, 22.289], ["W", 5.1, 3.661, 22.289], ["W", 5.101, 0.924, 22.289], ["W", 7.686, 5.488, 22.292], ["W", 7.68, 2.748, 22.286], ["W", 7.685, 0.018, 22.287], ["W", 2.518, 4.576, 22.29], ["F", 9.468, 5.877, 14.262], ["F", 8.083, 4.063, 14.568], ["F", 7.908, 5.867, 15.876], ["F", 2.29, 4.288, 15.792]]}, "run_times": ["r²SCAN relaxation of a bulk crystal, in our DFT code, 2 runs (1 atoms): 5 to 6 s each on 8 vCPUs (AMD EPYC).", "r²SCAN relaxation of the bulk crystals on their common plane lattice, in our DFT code (1 atoms): 42 s on 16 vCPUs (Intel Xeon 6975P-C).", "search for the stack's forms with the learned potentials PET-MAD-XS and PET-MAD, 4 runs (83 atoms): 1,200 to 1,942 s each on 16 vCPUs (AMD EPYC).", "r²SCAN relaxation of the stack, in our DFT code, 13 runs (81 to 84 atoms): 225 to 1,243 s each on 16 vCPUs (AMD EPYC, AMD EPYC 9755, AMD EPYC 9R45, Intel Xeon 6975P-C, Intel Xeon Platinum 8259CL).", "r²SCAN single point of a strained bulk crystal, in our DFT code, 2 runs (1 atoms): 13 to 171 s each on 16 vCPUs (AMD EPYC 9R45, Intel Xeon).", "r²SCAN single point, in our DFT code, in which at least one calculation stopped for want of memory, 3 runs: 698 to 1,470 s each on 16 vCPUs (Intel Xeon, Intel Xeon 6975P-C).", "r²SCAN single point, in our DFT code, 3 runs (82 to 83 atoms): 765 to 1,135 s each on 32 vCPUs (AMD EPYC, Intel Xeon).", "search for the weakest cut with the learned potentials PET-MAD-XS and PET-MAD, 2 runs (82 atoms): 186 to 290 s each on 16 vCPUs (AMD EPYC).", "r²SCAN relaxation of one of the parted halves, in our DFT code, 12 runs (32 to 50 atoms): 60 to 333 s each on 16 vCPUs (AMD EPYC, AMD EPYC 9755, Intel Xeon, Intel Xeon 6975P-C).", "r²SCAN single point, in our DFT code, 2 runs (32 to 50 atoms): 1,000 to 1,155 s each on 16 vCPUs (Intel Xeon 6975P-C, Intel Xeon Platinum 8375C).", "PBEsol relaxation of a bulk crystal, in our DFT code, 2 runs (1 atoms): 5 to 7 s each on 8 vCPUs (AMD EPYC).", "PBEsol single point, in our DFT code, 2 runs (32 to 50 atoms): 317 to 794 s each on 16 vCPUs (Intel Xeon 6975P-C, Intel Xeon Platinum 8488C).", "RPBE relaxation of a bulk crystal, in our DFT code, 2 runs (1 atoms): 5 to 7 s each on 8 vCPUs (AMD EPYC).", "RPBE single point, in our DFT code, 2 runs (32 to 50 atoms): 433 to 878 s each on 16 vCPUs (AMD EPYC 9755, Intel Xeon Platinum 8375C).", "PBEsol single point, in our DFT code, in which at least one calculation stopped for want of memory: 630 s on 16 vCPUs (Intel Xeon 6975P-C).", "PBEsol single point, in our DFT code (82 atoms): 32 s on one H100.", "RPBE single point, in our DFT code, in which at least one calculation stopped for want of memory: 437 s on 16 vCPUs (Intel Xeon 6975P-C).", "RPBE single point, in our DFT code (82 atoms): 31 s on one H100.", "r²SCAN transmission in our DFT code, 3 runs (162 to 163 atoms): 91 to 105 s each on one H100.", "PBEsol transmission in our DFT code (162 atoms): 83 s on one H100.", "LAK transmission in our DFT code (162 atoms): 97 s on one H100.", "PBEsol+SOC transmission in our DFT code (162 atoms): 425 s on one H100."]}